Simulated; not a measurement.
{"material": "NiAl(110) on ZrO₂(001) (baddeleyite structure)", "family": "metal films on oxides and halides", "design": {"metal": "NiAl(110)", "substrate": "ZrO2(001)"}, "interface": "NiAl(110) on ZrO₂(001) (baddeleyite structure)", "metal_structure": "caesium chloride", "model": "A clean film on a clean face, at 0 K. It is strained to a common cell with at least six of its atoms to a layer, and never to a smaller one or a multiple of that, even where the two lattices match, so it usually meets the face at many different sites. The work of adhesion is the work to part them, or twice the metal's surface energy if that is less. The contact angle follows from it by the Young–Dupré equation.", "method": "r²SCAN+rVV10 with PAW at 450 eV, in the DFT code. The learned potential PET-MAD searched for the face's reconstruction and the film's placing, and DFT relaxed the lowest that it found, with the ceramic's lower half held and the film's outer layers rigid. There is no dipole correction. Each material's crystal and surface energy, and an insulator's band edges, were calculated once beforehand, and aren't among this design's timed runs.", "check_against_measurements": {"summary": "The work of adhesion was compared with published wetting, mostly read at second hand (Harding 1970, Ogino 1973, Li 1992, Gladkikh 2015, and others). Nearly all is of liquid drops, whose works were divided by 0.78, the median ratio of the liquids' measured tensions to the calculated surface energies. On 46 pairs, changes were 0.73 J/m² off, against 0.84 for predicting none, but changes of substrate alone were no better than predicting none, and Fe, Co and Ni on silica came out about 1 J/m² too low. So the least change is supported only for a change of metal. A single contact angle, fitted to all pairs, does better, at 0.60. Pairs that reacted in the laboratory were left out, though some are allowed here, such as Ti on MgO. The angle was not scored, and the height and the barrier are unchecked. Three pairs that were found later, on Y₂O₃ and BaTiO₃, were missed by 0.4 to 0.6 J/m², and leave those figures nearly as they are. Only 16 of the listed crystals were compared, so the rest are unchecked, as are films of Sb, Bi and compounds.", "properties": {"work of adhesion": {"bar": "missed, with an error in a change of 0.73 J/m² where at most 0.45 was allowed, and 73% of signs right where 80% were needed", "least_change_taken_as_resolved": "0.8 J/m²"}}, "failed": {"a work of adhesion's change between two substrates": "an error in a change of 0.68 J/m², against a bar of 0.45 and 0.60 for predicting no change"}}, "warnings": ["The film is perfectly ordered, and none of its elements is let gather at a face. Its contact angle is only formal."], "work_of_adhesion_J_per_m2": 1.26, "work_to_part_J_per_m2": 1.26, "work_to_part_before_sides_relax_J_per_m2": 1.89, "work_to_part_by_PET_MAD_J_per_m2": 0.91, "given_back_as_sides_relax_J_per_m2": {"film": 0.26, "ceramic": 0.38}, "contact_angle_degrees": 112, "metal_surface_energy_J_per_m2": 2.0, "ceramic_surface_energy_mean_of_both_faces_J_per_m2": 1.85, "first_layer_above_highest_ceramic_atom_angstrom": 1.54, "first_layer_to_nearest_ceramic_atom": {"Al–O": {"least_angstrom": 1.85, "mean_angstrom": 2.07, "film_atoms": 7, "film_atoms_near_the_least": 6, "near_means_within_angstrom": 0.35}, "Al–Zr": {"least_angstrom": 2.9, "mean_angstrom": 3.1, "film_atoms": 7, "film_atoms_near_the_least": 6, "near_means_within_angstrom": 0.35}, "Ni–O": {"least_angstrom": 2.04, "mean_angstrom": 2.55, "film_atoms": 7, "film_atoms_near_the_least": 2, "near_means_within_angstrom": 0.35}, "Ni–Zr": {"least_angstrom": 2.87, "mean_angstrom": 3.01, "film_atoms": 7, "film_atoms_near_the_least": 7, "near_means_within_angstrom": 0.35}}, "in_the_top_angstrom_of_a_cell_of_the_bare_face": "2 O and 1 Zr", "area_angstrom2": 80.5, "film_principal_strains": [0.0649, -0.0642], "angle_as_laid_between_film_shortest_in_plane_bond_and_face_shortest_repeat_degrees": 0.0, "k_mesh": [5, 2, 1], "electron_barrier_with_HSE06_edges_eV": 1.13, "ceramic_HSE06_gap_on_its_mesh_eV": 5.23, "barrier_range_over_the_middle_atoms_eV": 0.59, "barrier_definition": "The bulk's HSE06 conduction edge, lined up on the electrostatic potential at the slab's middle atoms, less the slab's r²SCAN+rVV10 Fermi level. The range is the span of those atoms' line-ups. That span is between single sites of a thin, relaxed slab, and isn't the mean's error. In 173 test designs the innermost atoms alone moved the mean by at most about 0.25 eV.", "bulk_HSE06_and_r2SCAN_edges_seconds_on_16_CPUs": 103, "crystals": ["ZrO₂ is indexed in P21/c, with a = 5.131 Å, b = 5.232 Å, c = 5.290 Å, β = 99.2°, as DFT relaxed it.", "NiAl is indexed in Pm-3m, with a = 2.857 Å, as DFT relaxed it. It started from the Crystallography Open Database's entry 9008802, which PET-MAD relaxed first."], "structure_relaxed_by_PET_MAD": {"cell_angstrom": [[5.131, 0.0, 0.0], [0.0, 15.697, 0.0], [0.0, 0.0, 28.886]], "elements": ["O", "O", "O", "O", "O", "O", "Zr", "Zr", "Zr", "Zr", "Zr", "Zr", "O", "O", "O", "O", "O", "O", "O", "O", "O", "O", "O", "O", "Zr", "Zr", "Zr", "Zr", "Zr", "Zr", "O", "O", "O", "O", "O", "O", "O", "O", "O", "O", "O", "O", "Zr", "Zr", "Zr", "Zr", "Zr", "Zr", "O", "O", "O", "O", "O", "O", "O", "O", "O", "O", "O", "O", "Zr", "Zr", "Zr", "Zr", "Zr", "Zr", "O", "O", "O", "O", "O", "O", "Al", "Al", "Al", "Al", "Al", "Al", "Al", "Ni", "Ni", "Ni", "Ni", "Ni", "Ni", "Ni", "Al", "Al", "Al", "Al", "Al", "Al", "Al", "Ni", "Ni", "Ni", "Ni", "Ni", "Ni", "Ni", "Al", "Al", "Al", "Al", "Al", "Al", "Al", "Ni", "Ni", "Ni", "Ni", "Ni", "Ni", "Ni", "Al", "Al", "Al", "Al", "Al", "Al", "Al", "Ni", "Ni", "Ni", "Ni", "Ni", "Ni", "Ni"], "positions_angstrom": [[1.502, 1.522, 5.5], [1.502, 6.755, 5.5], [1.502, 11.987, 5.5], [3.831, 4.196, 5.853], [3.831, 9.428, 5.853], [3.831, 14.66, 5.853], [0.28, 0.241, 6.418], [0.28, 5.473, 6.418], [0.28, 10.706, 6.418], [2.656, 2.786, 6.655], [2.656, 8.018, 6.655], [2.656, 13.25, 6.655], [4.166, 1.551, 7.164], [4.166, 6.784, 7.164], [4.166, 12.016, 7.164], [1.073, 3.913, 7.59], [1.073, 9.145, 7.59], [1.073, 14.378, 7.59], [1.43, 1.223, 8.071], [1.43, 6.456, 8.071], [1.43, 11.688, 8.071], [3.413, 3.55, 8.598], [3.413, 8.782, 8.598], [3.413, 14.015, 8.598], [5.085, 2.394, 9.004], [5.085, 7.626, 9.004], [5.085, 12.858, 9.004], [2.214, 4.996, 9.369], [2.214, 10.229, 9.369], [2.214, 15.461, 9.369], [3.872, 0.945, 9.763], [3.872, 6.177, 9.763], [3.872, 11.41, 9.763], [0.624, 3.881, 10.402], [0.624, 9.114, 10.402], [0.624, 14.346, 10.402], [1.065, 1.355, 10.788], [1.113, 6.552, 10.752], [1.083, 11.792, 10.679], [2.997, 4.276, 11.308], [3.012, 9.494, 11.247], [2.973, 14.769, 11.279], [4.594, 0.289, 11.675], [4.668, 5.444, 11.673], [4.674, 10.652, 11.598], [1.756, 2.885, 12.102], [1.848, 8.038, 12.048], [1.712, 13.325, 11.97], [3.395, 1.658, 12.563], [3.572, 6.944, 12.476], [3.39, 12.105, 12.323], [0.338, 4.072, 13.06], [0.352, 9.236, 13.011], [0.137, 14.455, 12.991], [0.594, 1.308, 13.566], [0.821, 6.637, 13.537], [0.666, 11.802, 13.316], [2.708, 3.631, 14.017], [2.781, 8.929, 13.855], [2.461, 13.972, 13.885], [4.105, 2.289, 14.542], [4.402, 7.823, 14.359], [4.129, 12.885, 14.122], [1.557, 5.113, 14.748], [1.609, 10.395, 14.514], [1.227, 15.379, 14.691], [3.014, 0.614, 15.117], [3.244, 6.309, 15.094], [3.318, 11.331, 15.032], [0.305, 3.602, 15.624], [0.557, 9.018, 15.659], [0.011, 13.878, 15.626], [4.776, 4.578, 17.166], [6.317, 2.493, 17.045], [8.356, 6.733, 16.954], [5.607, 11.399, 17.358], [6.893, 9.022, 17.19], [4.182, 13.682, 17.222], [7.952, 16.023, 17.022], [7.423, 4.613, 17.497], [3.668, 2.456, 17.492], [5.844, 6.69, 17.338], [8.095, 11.341, 17.053], [4.295, 8.953, 17.207], [6.82, 13.754, 17.276], [5.384, 16.07, 17.321], [6.662, 5.789, 19.378], [8.165, 3.551, 19.433], [5.195, 8.014, 19.289], [7.471, 12.514, 19.244], [3.744, 10.27, 19.226], [6.018, 14.785, 19.301], [4.542, 17.014, 19.361], [5.597, 3.537, 19.243], [7.1, 17.012, 19.302], [4.087, 5.789, 19.277], [6.304, 10.226, 19.311], [7.777, 7.994, 19.221], [4.912, 12.564, 19.299], [8.588, 14.814, 19.234], [4.882, 4.676, 21.366], [6.348, 2.434, 21.366], [8.547, 6.919, 21.366], [5.615, 11.404, 21.366], [7.081, 9.161, 21.366], [4.149, 13.646, 21.366], [7.814, 15.889, 21.366], [7.447, 4.676, 21.366], [3.782, 2.434, 21.366], [5.981, 6.919, 21.366], [8.18, 11.404, 21.366], [4.515, 9.161, 21.366], [6.714, 13.646, 21.366], [5.248, 15.889, 21.366], [6.714, 5.798, 23.386], [8.18, 3.555, 23.386], [5.248, 8.04, 23.386], [7.447, 12.525, 23.386], [3.782, 10.282, 23.386], [5.981, 14.767, 23.386], [4.515, 17.01, 23.386], [5.615, 3.555, 23.386], [7.081, 17.01, 23.386], [4.149, 5.798, 23.386], [6.348, 10.282, 23.386], [7.814, 8.04, 23.386], [4.882, 12.525, 23.386], [8.547, 14.767, 23.386]]}, "structure_relaxed_by_DFT": {"cell_angstrom": [[5.131, 0.0, 0.0], [0.0, 15.697, 0.0], [0.0, 0.0, 28.886]], "elements": ["O", "O", "O", "O", "O", "O", "Zr", "Zr", "Zr", "Zr", "Zr", "Zr", "O", "O", "O", "O", "O", "O", "O", "O", "O", "O", "O", "O", "Zr", "Zr", "Zr", "Zr", "Zr", "Zr", "O", "O", "O", "O", "O", "O", "O", "O", "O", "O", "O", "O", "Zr", "Zr", "Zr", "Zr", "Zr", "Zr", "O", "O", "O", "O", "O", "O", "O", "O", "O", "O", "O", "O", "Zr", "Zr", "Zr", "Zr", "Zr", "Zr", "O", "O", "O", "O", "O", "O", "Al", "Al", "Al", "Al", "Al", "Al", "Al", "Ni", "Ni", "Ni", "Ni", "Ni", "Ni", "Ni", "Al", "Al", "Al", "Al", "Al", "Al", "Al", "Ni", "Ni", "Ni", "Ni", "Ni", "Ni", "Ni", "Al", "Al", "Al", "Al", "Al", "Al", "Al", "Ni", "Ni", "Ni", "Ni", "Ni", "Ni", "Ni", "Al", "Al", "Al", "Al", "Al", "Al", "Al", "Ni", "Ni", "Ni", "Ni", "Ni", "Ni", "Ni"], "positions_angstrom": [[1.502, 1.522, 5.5], [1.502, 6.755, 5.5], [1.502, 11.987, 5.5], [3.831, 4.196, 5.853], [3.831, 9.428, 5.853], [3.831, 14.66, 5.853], [0.28, 0.241, 6.418], [0.28, 5.473, 6.418], [0.28, 10.706, 6.418], [2.656, 2.786, 6.655], [2.656, 8.018, 6.655], [2.656, 13.25, 6.655], [4.166, 1.551, 7.164], [4.166, 6.784, 7.164], [4.166, 12.016, 7.164], [1.073, 3.913, 7.59], [1.073, 9.145, 7.59], [1.073, 14.378, 7.59], [1.43, 1.223, 8.071], [1.43, 6.456, 8.071], [1.43, 11.688, 8.071], [3.413, 3.55, 8.598], [3.413, 8.782, 8.598], [3.413, 14.015, 8.598], [5.085, 2.394, 9.004], [5.085, 7.626, 9.004], [5.085, 12.858, 9.004], [2.214, 4.996, 9.369], [2.214, 10.229, 9.369], [2.214, 15.461, 9.369], [3.872, 0.945, 9.763], [3.872, 6.177, 9.763], [3.872, 11.41, 9.763], [0.624, 3.881, 10.402], [0.624, 9.114, 10.402], [0.624, 14.346, 10.402], [1.063, 1.354, 10.748], [1.104, 6.553, 10.722], [1.077, 11.79, 10.657], [2.998, 4.273, 11.279], [3.011, 9.494, 11.229], [2.972, 14.77, 11.258], [4.602, 0.281, 11.682], [4.668, 5.444, 11.686], [4.668, 10.658, 11.618], [1.759, 2.876, 12.102], [1.846, 8.037, 12.06], [1.719, 13.32, 11.979], [3.384, 1.646, 12.529], [3.546, 6.924, 12.45], [3.392, 12.112, 12.303], [0.322, 4.057, 13.04], [0.332, 9.238, 12.998], [0.14, 14.45, 12.96], [0.595, 1.309, 13.515], [0.795, 6.62, 13.49], [0.663, 11.806, 13.3], [2.708, 3.634, 13.963], [2.758, 8.896, 13.844], [2.464, 13.961, 13.874], [4.114, 2.308, 14.523], [4.399, 7.816, 14.368], [4.13, 12.871, 14.15], [1.57, 5.109, 14.715], [1.593, 10.388, 14.512], [1.243, 15.386, 14.656], [2.997, 0.655, 15.096], [3.216, 6.318, 15.082], [3.33, 11.276, 14.978], [0.311, 3.612, 15.605], [0.526, 9.024, 15.646], [-0.092, 14.02, 15.564], [4.765, 4.586, 17.115], [6.338, 2.51, 17.023], [8.337, 6.738, 16.928], [5.674, 11.442, 17.301], [6.888, 9.014, 17.166], [4.219, 13.705, 17.196], [7.967, 16.034, 16.988], [7.429, 4.609, 17.449], [3.677, 2.475, 17.442], [5.821, 6.689, 17.304], [8.158, 11.353, 16.99], [4.291, 8.923, 17.165], [6.875, 13.776, 17.289], [5.413, 16.089, 17.289], [6.668, 5.795, 19.325], [8.179, 3.565, 19.386], [5.215, 8.03, 19.251], [7.519, 12.526, 19.209], [3.78, 10.288, 19.165], [6.05, 14.805, 19.262], [4.568, 17.037, 19.307], [5.608, 3.552, 19.176], [7.126, 17.032, 19.264], [4.096, 5.802, 19.211], [6.332, 10.245, 19.273], [7.794, 8.003, 19.166], [4.975, 12.594, 19.26], [8.636, 14.846, 19.188], [4.891, 4.683, 21.314], [6.357, 2.441, 21.314], [8.556, 6.926, 21.314], [5.624, 11.411, 21.314], [7.09, 9.168, 21.314], [4.158, 13.653, 21.314], [7.822, 15.896, 21.314], [7.456, 4.683, 21.314], [3.791, 2.441, 21.314], [5.99, 6.926, 21.314], [8.189, 11.411, 21.314], [4.524, 9.168, 21.314], [6.723, 13.653, 21.314], [5.257, 15.896, 21.314], [6.723, 5.805, 23.334], [8.189, 3.562, 23.334], [5.257, 8.047, 23.334], [7.456, 12.532, 23.334], [3.791, 10.29, 23.334], [5.99, 14.774, 23.334], [4.524, 17.017, 23.334], [5.624, 3.562, 23.334], [7.09, 17.017, 23.334], [4.158, 5.805, 23.334], [6.357, 10.29, 23.334], [7.822, 8.047, 23.334], [4.891, 12.532, 23.334], [8.556, 14.774, 23.334]]}, "run_times": ["search of a film's placings with PET-MAD (128 atoms): 129 s on 16 vCPUs (AMD EPYC).", "r²SCAN+rVV10 relaxation of a slab, 5 runs (56 to 128 atoms): 59 to 402 s each on 16 vCPUs (AMD EPYC, Intel Xeon).", "r²SCAN+rVV10 levels of a slab (128 atoms): 73 s on 16 vCPUs (AMD EPYC)."]}